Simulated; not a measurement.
{"reaction": "Zr(NMe2)3(SMe) → Zr(NMe2)3 + SMe", "what": "Loss of SMe from tris(dimethylamido)(methanethiolato)zirconium as a radical, in the gas", "ligands": {"NMe2": "dimethylamido", "SMe": "methanethiolato"}, "about": "Each species is calculated as one uncharged molecule in vacuum, in its lowest form found, whatever its form in a real solid, liquid or vapour. Molecules are chosen to fill series, and some have never been made.", "series": ["Loss of SMe from M(NMe2)3(SMe) as a radical, in the gas", "Loss of X from Zr(NMe2)3X as a radical, in the gas", "Loss of SMe from Zr(SMe)Z3 as a radical, in the gas"], "method": {"program": "The DFT code, in Gaussian basis sets, with all electrons and scalar relativity (X2C).", "structures": "Shapes, conformers and spins were searched with the learned potential OrbMol-v2. The lowest few of each spin were then relaxed in PBE0-D3(BJ), which also gave the harmonic vibrations. That used x2c-TZVPPall on C and H, and the energies' basis on other atoms.", "energies": "Single points on those structures, each with a search for lower electronic states, in x2c-TZVPPall (quadruple zeta from K on) with added diffuse functions, and with no counterpoise correction. Open shells are unrestricted, and so is a singlet where that lowers it. Each species has the spin that is lowest in ωB97M-V, which is the main method. ωB97M(2) is a double hybrid. Its second-order term can fail badly for a partly filled d shell, above all in the first row.", "CCSD(T)": "On restricted Hartree–Fock orbitals, in x2c-TZVPPall, plus MP2's change on going to x2c-QZVPPall with added diffuse functions. Hf to Hg instead have cc-pwCVTZ-PP and cc-pwCVQZ-PP, with core potentials. The valence is correlated, with any shells just under it, and the rest is frozen. It isn't extrapolated to a complete basis.", "thermal_terms": "An ideal gas at 1 bar, of rigid rotors with PBE0-D3(BJ)'s unscaled harmonic vibrations. The entropy of modes under about 100 cm⁻¹ is damped by Grimme's formula. Only one conformer counts, so entropies and free energies of floppy molecules are rough. All the methods share these terms, and the spin–orbit shift.", "charges_and_bond_orders": "Intrinsic charges and spin populations come from the DFT code's own form of intrinsic atomic orbitals, and bond orders are Wiberg–Mayer indices in similar orbitals.", "spin_orbit_coupling": "Its shift is that of self-consistent two-component PBE0, in a triple-zeta basis with spin–orbit core potentials on heavy atoms. A light degenerate radical has its first-order lowering instead, and a free F, Cl or Br atom has its hydride's shift plus that lowering (an atom's from the DFT code's built-in PBE atom)."}, "check_against_measurements": "This reaction counts as unchecked, as the check had too few cases like it. On 30 measured transition metals' bond enthalpies (nearly all to F, Cl or methyl, and none of them to Zr or Hf), ωB97M-V is off by a mean of 18 kJ/mol (4.8%), and passes the marks that were set beforehand.", "check_of_the_search": "Of 139 random reactions that were searched again, with 2.5 times the effort and other random starts, 0 of 263 species and 2 of 32 saddles came out over 4 kJ/mol lower. The largest fall in a barrier was 41 kJ/mol (13%). The reaction enthalpies moved by a mean of 0.1 kJ/mol (0.04%). That leaves out 1 whose repeat hadn't ended.", "products_less_reactants": {"enthalpy_at_298_K_kJ_per_mol": {"ωB97M-V": 372.7, "PBE0-D3(BJ)": 363.2, "r²SCAN-D4": 359.4, "ωB97M(2)": 374.1, "CCSD(T)": 371.3}, "agreement": "The 5 values agree on its sign. They span 15 kJ/mol, or 4% of ωB97M-V's.", "its_parts_kJ_per_mol": {"ωB97M-V electronic energy": 383.8, "spin–orbit shift": -2.2, "PBE0-D3(BJ) zero-point energy": -9.2, "heating to 298 K": 0.3}, "PBE0-D3(BJ)_entropy_at_298_K_J_per_mol_K": 158, "ωB97M-V_Gibbs_energy_at_1_bar_kJ_per_mol": {"298 K": 326, "500 K": 291, "700 K": 256}, "D3(BJ)_dispersion's_part_of_PBE0's_value_kJ_per_mol": 20.6}, "the_broken_bond_in_PBE0-D3(BJ)": {"ligand": "SMe", "distances_Å": {"Zr–S": 2.493}, "bond_order": 0.86, "relaxed_force_constant_N_per_m": 157, "ligand's_intrinsic_charge_e": -0.42, "ligand's_Bader_charge_e": -0.64, "electronic_energy_to_part_the_unrelaxed_fragments_kJ_per_mol": 391, "their_relaxation_afterwards_kJ_per_mol": {"the rest": -15, "the ligand": -2}}, "ceilings_on_the_rate": {"method": "A rough ceiling, as no path was searched: the equilibrium constant, times the rate at which the two products would rejoin if every collision of hard spheres 5 Å across did so, and at most kT/h. A barrier to rejoining, a change of spin or the need to line up makes the real rate lower, perhaps by powers of ten. It's the forward rate alone, in the high-pressure limit, so a small molecule at a reactor's pressure can be far slower, and a surface far faster. The rates aren't checked against measurements, and an error of 10 kJ/mol changes one 8-fold at 300 °C. The methods share their entropies, whose error can be tenfold too, and isn't in the spread.", "200 °C": {"log10_of_the_rate_per_s": {"ωB97M-V": -22.8, "PBE0-D3(BJ)": -21.8, "r²SCAN-D4": -21.4, "ωB97M(2)": -23.0, "CCSD(T)": -22.7}, "spread_across_methods_in_powers_of_ten": 1.6, "in_ωB97M-V": {"set_by": "the products' parting", "ΔH_kJ_per_mol": 371, "log10_of_the_prefactor_of_exp(−ΔH/RT)_per_s": 18.1}}, "300 °C": {"log10_of_the_rate_per_s": {"ωB97M-V": -15.6, "PBE0-D3(BJ)": -14.7, "r²SCAN-D4": -14.4, "ωB97M(2)": -15.7, "CCSD(T)": -15.5}, "spread_across_methods_in_powers_of_ten": 1.3, "in_ωB97M-V": {"set_by": "the products' parting", "ΔH_kJ_per_mol": 370, "log10_of_the_prefactor_of_exp(−ΔH/RT)_per_s": 18.1}}, "400 °C": {"log10_of_the_rate_per_s": {"ωB97M-V": -10.5, "PBE0-D3(BJ)": -9.8, "r²SCAN-D4": -9.5, "ωB97M(2)": -10.6, "CCSD(T)": -10.4}, "spread_across_methods_in_powers_of_ten": 1.1, "in_ωB97M-V": {"set_by": "the products' parting", "ΔH_kJ_per_mol": 369, "log10_of_the_prefactor_of_exp(−ΔH/RT)_per_s": 18.1}}}, "species": [{"species": "Zr(NMe2)3(SMe)", "name": "tris(dimethylamido)(methanethiolato)zirconium", "formula": "C7H21N3SZr", "spin": "singlet", "starts_relaxed": {"by the learned potential": 32, "by DFT, until clearly higher": 2}, "in_PBE0-D3(BJ)": {"bonds_to_the_centre": [{"ligand": "NMe2", "count": 2, "distances_Å": {"Zr–N": 2.033}, "bond_order": 0.99, "relaxed_force_constant_N_per_m": 289, "ligand's_intrinsic_charge_e": -0.3}, {"ligand": "NMe2", "count": 1, "distances_Å": {"Zr–N": 2.022}, "bond_order": 1.04, "relaxed_force_constant_N_per_m": 301, "ligand's_intrinsic_charge_e": -0.27}, {"ligand": "SMe", "count": 1, "distances_Å": {"Zr–S": 2.493}, "bond_order": 0.86, "relaxed_force_constant_N_per_m": 157, "ligand's_intrinsic_charge_e": -0.42}], "angles_degrees": {"N–Zr–N": [108, 111, 112], "N–Zr–S": [106, 107, 112]}, "centre's_charge_e": {"intrinsic": 1.28, "Bader": 2.31}, "dipole_moment_D": 2.61, "highest_filled_level_eV": -5.95, "orbital_gap_eV": 5.47, "zero_point_energy_kJ_per_mol": 742.0, "entropy_at_298_K_J_per_mol_K": 612, "strongest_harmonic_infrared_bands_[cm⁻¹,km/mol]": [[551, 132], [979, 348], [1292, 155], [2971, 513], [3009, 157]], "atoms_Å": "Zr 0.000 0.000 0.000; C 0.808 2.383 1.543; N 0.301 1.995 0.250; C -0.012 3.123 -0.586; H 1.026 1.502 2.161; H 0.087 2.995 2.103; H 1.742 2.956 1.462; H 0.877 3.741 -0.779; H -0.397 2.790 -1.552; H -0.768 3.776 -0.127; C -2.157 0.308 -1.899; N -0.901 -0.393 -1.766; C -0.612 -1.258 -2.877; H -2.352 0.933 -1.015; H -2.168 0.974 -2.773; H -3.005 -0.382 -1.988; H 0.340 -1.771 -2.724; H -0.540 -0.696 -3.819; H -1.391 -2.021 -3.010; C 1.726 -2.382 0.050; N 1.789 -0.945 0.170; C 3.114 -0.463 0.451; H 0.697 -2.716 -0.131; H 2.064 -2.885 0.967; H 2.344 -2.753 -0.780; H 3.510 -0.881 1.389; H 3.116 0.625 0.538; H 3.822 -0.734 -0.346; C -0.431 -0.846 3.234; S -1.498 -0.938 1.758; H -0.752 -1.617 3.934; H -0.527 0.125 3.719; H 0.616 -1.025 2.988"}}, {"species": "Zr(NMe2)3", "name": "tris(dimethylamido)zirconium", "formula": "C6H18N3Zr", "spin": "doublet", "⟨S²⟩_in_ωB97M-V": 0.752, "starts_relaxed": {"by the learned potential": 32, "by DFT, until clearly higher": 1}, "in_PBE0-D3(BJ)": {"bonds_to_the_centre": [{"ligand": "NMe2", "count": 3, "distances_Å": {"Zr–N": 2.038}, "bond_order": 1.01, "relaxed_force_constant_N_per_m": 280, "ligand's_intrinsic_charge_e": -0.32}], "angles_degrees": {"N–Zr–N": [120]}, "centre's_charge_e": {"intrinsic": 0.97, "Bader": 1.82}, "centre's_intrinsic_spin_population": 1.06, "dipole_moment_D": 0.15, "highest_filled_level_eV": -3.89, "orbital_gap_eV": 3.01, "zero_point_energy_kJ_per_mol": 639.4, "entropy_at_298_K_J_per_mol_K": 526, "strongest_harmonic_infrared_bands_[cm⁻¹,km/mol]": [[549, 135], [982, 383], [1288, 153], [2968, 727], [3006, 228]], "atoms_Å": "Zr 0.000 0.000 0.000; C 1.768 2.464 -0.883; N 0.737 1.900 -0.054; C 0.171 2.877 0.843; H 2.158 1.722 -1.584; H 1.389 3.305 -1.481; H 2.613 2.841 -0.289; H 0.935 3.313 1.503; H -0.584 2.424 1.495; H -0.311 3.705 0.303; C -2.217 -1.719 1.071; N -1.838 -0.353 0.808; C -2.877 0.574 1.168; H -1.401 -2.409 0.830; H -3.095 -2.025 0.484; H -2.457 -1.877 2.132; H -3.108 0.536 2.243; H -2.591 1.600 0.924; H -3.810 0.362 0.627; C 2.380 -1.300 -1.291; N 0.989 -1.499 -0.965; C 0.509 -2.780 -1.409; H 2.557 -1.315 -2.376; H 3.017 -2.074 -0.840; H 2.740 -0.338 -0.911; H -0.555 -2.899 -1.192; H 0.632 -2.901 -2.495; H 1.046 -3.610 -0.926"}}, {"species": "SMe", "name": "methanethiyl radical", "formula": "CH3S", "smiles": "C[S]", "spin": "doublet", "⟨S²⟩_in_ωB97M-V": 0.753}], "run_times": ["search over shapes, conformers and spins, with the learned potential OrbMol-v2, 3 runs (5 to 33 atoms): 11 to 497 s each on 4 vCPUs (AMD EPYC, Intel Xeon).", "PBE0-D3(BJ) relaxations and vibrations, in the DFT code, 2 runs (28 to 33 atoms): 262 to 625 s each on 16 vCPUs (AMD EPYC).", "single points in four functionals, with PBE0's charges and bond orders, in the DFT code, 2 runs (28 to 33 atoms): 202 to 217 s each on 16 vCPUs (AMD EPYC).", "PBE0-D3(BJ) relaxations and vibrations, in the DFT code (5 atoms): 32 s on 4 vCPUs (AMD EPYC).", "single points in four functionals, with PBE0's charges and bond orders, in the DFT code (5 atoms): 24 s on 4 vCPUs (AMD EPYC).", "PBE0 single points without and with spin–orbit coupling, in the DFT code (33 atoms): 41 s on 16 vCPUs (AMD EPYC).", "CCSD(T) in a triple-zeta basis, and MP2 in a quadruple-zeta one, in the DFT code, 2 runs (28 to 33 atoms): 67 to 113 s each on one H200.", "PBE0 single points without and with spin–orbit coupling, in the DFT code (28 atoms): 133 s on 8 vCPUs (AMD EPYC).", "PBE0 single points without and with spin–orbit coupling, in the DFT code (5 atoms): 11 s on 4 vCPUs (AMD EPYC).", "CCSD(T) in a triple-zeta basis, and MP2 in a quadruple-zeta one, in the DFT code (5 atoms): 15 s on 4 vCPUs (AMD EPYC).", "PBE0-D3(BJ) single points of the two unrelaxed fragments, in the DFT code (28 atoms): 50 s on 8 vCPUs (AMD EPYC)."]}